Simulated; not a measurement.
{"formula": "BaPt4CuSn2", "space_group": "R-3m", "property": "relaxed structure and formation energy", "method": {"name": "r²SCAN", "program": "our DFT code", "known_error": "On alloys and other crystals with few anions or none in our tests, it missed measured formation enthalpies by 0.05 eV per atom and volumes by 1.5% on average. Its competing phases and elements may have used any of our builds. Put on one zero, their energies agreed within 0.13 meV per atom in nine of ten, but about one magnetic run in fifty ended in another state."}, "notes": ["A learned potential took the relaxation's first steps, and DFT finished it. No distortion of lower symmetry was looked for, except any that an order of spins or orbitals brings, so the crystal may be unstable against one.", "The values with spin–orbit coupling rest on a further run, with no atom moved. All the others leave it out. In our tests on six compounds, our DFT code and VASP differed by 0.01 eV per atom on average in the coupling's effect on the formation energy.", "The hull is built from a list of measured and predicted phases of these elements, in the same method. Most of those were relaxed by a learned potential and then loosely by DFT, which in a few left the potential's cell as it was.", "In our tests the cohesive energies of 22 transition metals missed by 0.4 eV per atom on average, and a compound carries its elements' errors in proportion.", "The states at the Fermi level are averaged over about 0.1 eV.", "A label such as Pt1 counts that element's sites, in the structure's order.", "The formation energy is relative to bcc Ba, fcc Pt, fcc Cu and grey Sn.", "Our list of phases has no other structure of this formula, so none was compared.", "r²SCAN puts grey tin, the reference for Sn, about 0.1 eV per atom too far below white tin, the metal (against the real difference in Mehl et al., arXiv:2010.07168). So a metal's formation energy can be about 0.1 eV too high for each Sn atom, as our fit to measured intermetallics also finds, with a wide scatter. That changes its energy above the hull only where elemental Sn is a competing phase."], "structure": {"cell": {"a": 4.449, "c": 28.885}, "sites": [["Ba", "3a", 0, 0, 0], ["Pt", "6c", 0, 0, 0.1397], ["Pt", "6c", 0, 0, 0.4119], ["Cu", "3b", 0, 0, 0.5], ["Sn", "6c", 0, 0, 0.2349]], "relaxed_in": "r²SCAN", "before_relaxation": {"source": "a calculated one from the Alexandria database", "space_group": "R-3m", "cell": {"a": 4.493, "c": 29.113}, "sites": [["Ba", "3a", 0, 0, 0], ["Pt", "6c", 0, 0, 0.1395], ["Pt", "6c", 0, 0, 0.4112], ["Cu", "3b", 0, 0, 0.5], ["Sn", "6c", 0, 0, 0.2347]]}}, "values": {"formation_energy_eV_per_atom": -0.561, "energy_above_hull_meV_per_atom": 95, "cohesive_energy_eV_per_atom": 4.96, "band_gap_eV": 0.0, "states_at_fermi_level_per_eV_per_atom": 0.4, "unenhanced_sommerfeld_coefficient_mJ_per_K2_per_mol_of_atoms": 0.94, "density_g_per_cm3": 12.26, "volume_Å3_per_atom": 20.63, "magnetic_order": "none", "formation_energy_with_spin_orbit_eV_per_atom": -0.52, "band_gap_with_spin_orbit_eV": 0.0, "states_at_fermi_level_with_spin_orbit_per_eV_per_atom": 0.43, "dimensions_of_bonding": 3, "is_polar": false, "nearest_neighbours_Å": {"Pt–Cu": 2.55, "Pt–Sn": 2.63, "Ba–Pt": 3.43}, "neighbours": {"Ba": "6 Pt at 3.43 Å and 6 Sn at 3.83 Å", "Pt1": "3 Cu at 2.68 Å, 4 Sn (1 at 2.75 and 3 at 2.83 Å) and 6 Pt (3 at 3.00 and 3 at 3.12 Å)", "Pt2": "1 Cu at 2.55 Å, 3 Sn at 2.63 Å, 3 Pt at 3.12 Å and 3 Ba at 3.43 Å", "Cu": "8 Pt (2 at 2.55 and 6 at 2.68 Å) [cube]", "Sn": "7 Pt (3 at 2.63, 1 at 2.75 and 3 at 2.83 Å), 3 Cu at 3.24 Å and 3 Ba at 3.83 Å"}, "lowest_mixture_of_other_formulas": [{"formula": "PtSn", "space_group": "P6_3/mmc", "share_of_atoms": 0.375, "formation_energy_eV_per_atom": -0.607, "structure_is_from": "the Materials Project"}, {"formula": "BaPt3Cu2", "space_group": "P6/mmm", "share_of_atoms": 0.375, "formation_energy_eV_per_atom": -0.564, "structure_is_from": "Alexandria"}, {"formula": "BaPt2Sn2", "space_group": "P2_1/m", "share_of_atoms": 0.156, "formation_energy_eV_per_atom": -0.869, "structure_is_from": "OQMD"}, {"formula": "BaPt2", "space_group": "Fd-3m", "share_of_atoms": 0.094, "formation_energy_eV_per_atom": -0.863, "structure_is_from": "the Materials Project"}], "energy_above_that_mixture_meV_per_atom": 95}, "notes_on_the_results": {"notes": ["No lower state came from starting with parallel spins."]}, "run_times": {"relaxation_and_ground_state": ["The learned potential PET-MAD, first guess at the structure, which DFT may not use (8 atoms): 10 s on 4 vCPUs (AMD EPYC).", "Our DFT code, r²SCAN single point, 5 runs (8 atoms): from 12 s (242 k-points, light settings) to 29 s (675 k-points) on 4 vCPUs (Intel Xeon), summing to 88 s.", "Our DFT code, r²SCAN relaxation, 2 runs (8 atoms): 11 s (338 k-points, 5 steps) and 16 s (675 k-points, 4 steps) on 16 vCPUs (Intel Xeon).", "Our DFT code, r²SCAN single point with band energies (8 atoms, 338 k-points, bands at 156 k-points): 13 s on 16 vCPUs (Intel Xeon).", "Our DFT code, r²SCAN single point with density of states (8 atoms, 121 k-points, 968-point k-mesh for the density of states): 21 s on 4 vCPUs (Intel Xeon).", "Our DFT code, r²SCAN+SOC single point with density of states (8 atoms, 121 k-points, 968-point k-mesh for the density of states): 35 s on 16 vCPUs (Intel Xeon).", "Together these used 28 vCPU-minutes."]}}